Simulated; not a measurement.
{"property": "the formation energy of a kink in a step, from a kinked vicinal face", "crystal": "bcc W", "terrace": "(110)", "step": "the step along [001]", "kinked_faces": "(14 7 -1)", "series": ["Kinks in the step along [001] on W(110), by the kinks' spacing", "Kinks every 3.5 periods in the step along [001] between the (110) terraces of bcc crystals, by the crystal"], "method": "Plane-wave PAW DFT in VASP 6.6.1, in r²SCAN+rVV10, PBEsol, RPBE and LDA, with the dataset W_sv (made for PBE), a cutoff of 400 eV and 0.3 eV of first-order Methfessel–Paxton smearing, from which the energies are extrapolated to none. In rVV10, b is 11.95. PBEsol relaxed the atoms, keeping their symmetry, until no force passed 0.008 eV/Å, with rough real-space projectors and at least 10 k-points in the whole zone. Each method's energy is a single point on that structure, stretched to the method's own bulk lattice, on at least 52 k-points in PBEsol and as dense a mesh in the others. Each slab's energy includes a small correction for the truncation of its Ewald sum. The runs have no spin. There is no spin–orbit, zero-point or thermal term. No reconstruction was tried, though some real faces and edges have one.", "definitions": "At a kink a step moves sideways by one row of atoms. Its energy is that of a vicinal face with regularly kinked steps, less that of its terraces, from flat slabs, and less that of the same length of straight step, from a vicinal face with nearly the same terraces' width and thickness. It includes the kinks' interaction at this spacing. Each slab was cut from the bulk crystal with a centre of inversion, so that its two faces are alike, and no atom is held. Lengths are in Å, and atoms are listed from the outermost in. Neighbours are those within 3.28 Å as cut. An atom's move and the mean change in its distances to them are from the slab as cut. Its d centre is the mean energy of its filled d states, relative to the Fermi level.", "changes_in_PBEsol's_kink_energy_in_numerical_checks": {"slabs about 12.5 Å thick in place of 18": "+77 meV (143%)", "a k-mesh about 1.25 times as coarse each way": "+2 meV (4%)"}, "trial_with_spin": "In r²SCAN+rVV10, on the relaxation's k-mesh and begun with 1 μB on each transition-metal atom, the thinner kinked slab kept no moment over 0.05 μB.", "straight_step's_energy_at_this_thickness_meV_per_period": {"r²SCAN+rVV10": 1028, "PBEsol": 954, "RPBE": 871, "LDA": 953}, "in_PBEsol": {"kinked_slabs": [{"kinks'_spacing_ang": 11.0, "terraces'_mean_width_ang": 6.7, "missing_neighbours_per_kink_beyond_the_straight_step's": 1.0, "fall_in_the_kink's_energy_by_relaxation_meV": 135, "face": "(14 7 -1)", "atoms": {"W": 85}, "thickness_in_the_terrace's_layers": 8.1, "cell_ang": [[11.271, 0.0, 0.0], [1.326, 6.932, 0.0], [0.0, 0.0, 28.9]], "upper_face's_atoms_that_lack_neighbours": ["W at 1.36 4.00 22.68; 7 neighbours; moved by +0.03 -0.06 -0.22; bonds -3.8%; d centre -2.19 eV", "W at 4.41 3.37 22.51; 8 neighbours; moved by -0.01 -0.10 -0.19; bonds -3.2%; d centre -2.26 eV", "W at 7.49 2.78 22.31; 8 neighbours; moved by -0.03 -0.10 -0.19; bonds -2.8%; d centre -2.25 eV", "W at 10.66 2.32 22.17; 9 neighbours; moved by +0.05 +0.04 -0.13; bonds -2.1%; d centre -2.35 eV", "W at 2.45 1.71 22.02; 10 neighbours; moved by +0.02 +0.02 -0.08; bonds -1.9%; d centre -2.64 eV", "W at 5.53 1.14 21.84; 10 neighbours; moved by +0.01 +0.04 -0.06; bonds -1.7%; d centre -2.61 eV", "W at 8.64 0.57 21.65; 10 neighbours; moved by +0.02 +0.06 -0.04; bonds -1.2%; d centre -2.52 eV", "W at 1.76 6.90 21.48; 11 neighbours; moved by -0.01 +0.05 -0.01; bonds -0.4%; d centre -2.45 eV", "W at 4.86 6.29 21.28; 11 neighbours; moved by +0.00 +0.03 -0.02; bonds -0.1%; d centre -2.40 eV", "W at 7.98 5.72 21.06; 11 neighbours; moved by +0.02 +0.05 -0.03; bonds -0.2%; d centre -2.41 eV", "W at 11.05 5.08 20.92; 12 neighbours; moved by +0.00 +0.01 +0.03; bonds -0.4%; d centre -2.70 eV", "W at 2.87 4.49 20.71; 13 neighbours; moved by +0.00 +0.01 +0.02; bonds -0.6%; d centre -3.12 eV", "W at 5.97 3.90 20.52; 13 neighbours; moved by +0.00 +0.02 +0.03; bonds -0.5%; d centre -3.06 eV", "W at 9.07 3.32 20.30; 13 neighbours; moved by +0.01 +0.02 +0.02; bonds -0.5%; d centre -3.02 eV"]}], "straight_slab": {"terraces'_width_ang": 6.7, "face": "(210)", "atoms": {"W": 24}, "thickness_in_the_terrace's_layers": 8.0, "cell_ang": [[3.156, 0.0, 0.0], [0.0, 7.058, 0.0], [0.0, 0.0, 28.2]], "upper_face's_atoms_that_lack_neighbours": ["W at 0.79 3.11 22.02; 8 neighbours; moved by +0.00 -0.07 -0.20; bonds -3.0%; d centre -2.20 eV", "W at 2.37 1.10 21.45; 10 neighbours; moved by +0.00 +0.04 -0.06; bonds -1.6%; d centre -2.57 eV", "W at 0.79 6.04 20.81; 11 neighbours; moved by +0.00 +0.04 +0.00; bonds -0.2%; d centre -2.38 eV", "W at 2.37 3.89 20.12; 13 neighbours; moved by +0.00 +0.01 +0.02; bonds -0.6%; d centre -3.04 eV"]}}, "bulk_lattices_ang": {"r²SCAN+rVV10": {"a": 3.168}, "PBEsol": {"a": 3.156}, "RPBE": {"a": 3.198}, "LDA": {"a": 3.142}}, "doubts": ["Some of these results are doubtful; see the notes after them."], "notes_on_the_results": {"doubts": ["A numerical check moves PBEsol's -54 meV by 77 meV, so the values may be off by about as much.", "In at least one method the cheapest pair of kinks has a negative energy, which would make the straight step unstable, unless it comes from numerical error or from the kinks' interaction at this close spacing."]}, "run_times": ["r²SCAN+rVV10 fit of a bulk lattice, in VASP (1 atoms): 93 s on 16 vCPUs (AMD EPYC).", "PBEsol fit of a bulk lattice, in VASP (1 atoms): 35 s on 16 vCPUs (AMD EPYC).", "RPBE fit of a bulk lattice, in VASP (1 atoms): 32 s on 16 vCPUs (AMD EPYC).", "LDA fit of a bulk lattice, in VASP (1 atoms): 31 s on 16 vCPUs (AMD EPYC).", "PBEsol relaxation of a slab, in VASP, 11 runs (4 to 24 atoms): 113 to 1,343 s each on 16 vCPUs (AMD EPYC, Intel Xeon).", "r²SCAN+rVV10 single point of a slab, in VASP, 10 runs (4 to 24 atoms): 396 to 3,682 s each on 16 vCPUs (AMD EPYC, Intel Xeon).", "PBEsol relaxation of a slab, in VASP, 2 runs (59 to 85 atoms): 1,935 to 2,806 s each on 32 vCPUs (AMD EPYC).", "r²SCAN+rVV10 single point of a slab, in VASP, 2 runs (59 to 85 atoms): 745 to 16,075 s each on 32 vCPUs (Intel Xeon).", "PBEsol single point of a slab, in VASP, 12 runs (4 to 24 atoms): 134 to 1,195 s each on 16 vCPUs (AMD EPYC, Intel Xeon).", "PBEsol single point of a slab, in VASP, 3 runs (59 to 85 atoms): 2,719 to 7,116 s each on 32 vCPUs (AMD EPYC, Intel Xeon).", "RPBE single point of a slab, in VASP, 10 runs (4 to 24 atoms): 177 to 1,375 s each on 16 vCPUs (AMD EPYC, Intel Xeon).", "RPBE single point of a slab, in VASP (85 atoms): 14,298 s on 32 vCPUs (Intel Xeon).", "LDA single point of a slab, in VASP, 10 runs (4 to 24 atoms): 132 to 1,572 s each on 16 vCPUs (AMD EPYC).", "LDA single point of a slab, in VASP (85 atoms): 6,168 s on 32 vCPUs (AMD EPYC)."]}